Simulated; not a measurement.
{"formula": "Sc6Ir2In", "space_group": "Immm", "property": "orbital make-up of the electronic states", "method": {"name": "r²SCAN, with Löwdin's projections of the states", "program": "our DFT code", "known_error": "In our tests on 61 crystals, our DFT code and VASP agreed within 0.05 eV on a centre and 1 point on a share nine times in ten, but another choice of orbitals often changes a share by 10 to 60% of itself, and typically moves a centre by 0.1 eV, or by 0.3 for an early metal's d and 0.7 for a metal's p."}, "notes": ["Our DFT code projects the states on free atoms' orbitals, made orthogonal by Löwdin's method, and our own script averages over energy, so counts and shares are approximate.", "A shell's centre is the mean energy of the middle 80% of its filled states, over all its element's atoms, and its marks are the means around their 10% and 90% points. Its count includes its share of the bonds, so a formally empty shell has one too.", "Energies are from the Fermi level, and states are counted down to −12 eV, or −17 for Sc 3d, In 5s and In 5p. A shell may have gaps between its marks, so its centre is a mean and needn't be a level. Weight in a distant band can pull a mark far out, and the centre too.", "Densities of states are of both spins, and are converged to about 5%, except beside narrow peaks and in dips. Those at the Fermi level are averaged over about 0.1 eV, so beside a steep edge they take in its tail.", "The rest of the states lies in shells that aren't named, such as most elements' outer s, or in no orbital, as between the atoms. Most metals' empty p shells aren't projected on, so their neighbours' counts and shares take in part of that weight.", "The d shell of Sc is wide enough to take in part of the neighbours' states, so its weight in the filled states and at the Fermi level can be too high.", "These states are calculated without spin–orbit coupling, which would split In 5p and Ir 5d."], "structure": {"cell": {"a": 8.849, "b": 8.92, "c": 9.788}, "sites": [["Sc", "8l", 0, 0.2902, 0.2388], ["Sc", "8m", 0.1976, 0, 0.1695], ["Sc", "8n", 0.288, 0.3139, 0], ["Ir", "4g", 0, 0.1645, 0], ["Ir", "4i", 0, 0, 0.3647], ["In", "2b", 0, 0.5, 0.5], ["In", "2d", 0.5, 0, 0.5]], "relaxed_in": "r²SCAN", "starting_structure": "a calculated one from the Alexandria database"}, "values": {"filled_shells": {"Sc 3d": {"electrons_per_atom": 1.8, "centre_eV": -1.7, "lower_mark_eV": -4.0, "upper_mark_eV": -0.2}, "Ir 5d": {"electrons_per_atom": 8.1, "centre_eV": -3.09, "lower_mark_eV": -4.1, "upper_mark_eV": -1.7}, "In 5s": {"electrons_per_atom": 1.3, "centre_eV": -5.9, "lower_mark_eV": -7.1, "upper_mark_eV": -2.9}, "In 5p": {"electrons_per_atom": 3.0, "centre_eV": -1.97, "lower_mark_eV": -4.1, "upper_mark_eV": -0.6}}, "states_at_the_fermi_level_per_eV_per_atom": 0.99, "mean_states_per_eV_per_atom_in_ranges_from_the_fermi_level": {"−1.5 to 0 eV": 0.71, "−0.3 to 0 eV": 0.89, "0 to 0.3 eV": 0.8, "0 to 1.5 eV": 1.13}, "shares_at_the_fermi_level_percent": {"Sc 3d": 74, "Ir 5d": 5, "In 5p": 3, "the rest": 17}, "states_at_the_fermi_level_per_eV_per_atom_of_its_element": {"Sc 3d": 1.1, "Ir 5d": 0.22, "In 5s": 0.023, "In 5p": 0.29}}, "ground_state": {"method": "r²SCAN", "program": "our DFT code", "energy_above_hull_meV_per_atom": 42, "magnetic_order": "none"}, "notes_on_the_results": {"notes": ["Within 1.5 eV of the Fermi level the density of states, per eV and atom and averaged over about 0.1 eV, is highest (1.81) at +1.15 eV. Within 1.5 eV of the Fermi level it is lowest (0.44) at −1.15 eV."]}, "run_times": {"this_property": ["Our DFT code, r²SCAN single point with density of states (18 atoms, 6×6×6 k-mesh, 11×11×11 k-mesh for the density of states): 2.8 min on 16 vCPUs (Intel Xeon)."]}}